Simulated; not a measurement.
{"formula": "Ba2CuTeO6", "space_group": "P-1", "property": "the optical frequencies, with the atoms that move in each", "method": {"name": "lattice dynamics at Γ, starting from the crystal as relaxed in r²SCAN+D4", "program": "our DFT code", "run_in": "r²SCAN+D4", "as_run": ["Our DFT code calculated the vibrations at Γ from displacements in r²SCAN+D4, for the relaxed crystal, in its magnetic order."], "in_general": "The harmonic frequencies at the zone centre of the primitive cell are calculated in the ground state's own method and magnetic order, for a metal or an insulator. They leave out the longitudinal shift, anharmonicity and the rest of the zone, so they can't show that a crystal is stable. Against 15 or more crystals' measurements, r²SCAN's and HSE06's highest frequency was typically 2 or 3% off, more if soft. Our DFT code gives the force constants, or VASP the forces on displaced atoms, from which our own scripts take them. The scripts impose the crystal's symmetry and the acoustic sum rule, and find the modes."}, "notes": ["Our DFT code calculated the vibrations at Γ from displacements in r²SCAN+D4, for the relaxed crystal, in its magnetic order."], "structure": {"cell": {"a": 5.708, "b": 5.856, "c": 10.104, "alpha": 74.23, "beta": 88.76, "gamma": 61.02}, "sites": [["Ba", "2i", 0.1278, 0.7388, 0.3775], ["Ba", "2i", 0.2932, 0.4335, 0.8512], ["Cu", "2i", 0.3955, 0.1854, 0.215], ["Te", "1a", 0, 0, 0], ["Te", "1f", 0.5, 0, 0.5], ["O", "2i", 0.1559, 0.6372, 0.1251], ["O", "2i", 0.1624, 0.0954, 0.1273], ["O", "2i", 0.165, 0.2019, 0.3759], ["O", "2i", 0.3277, 0.8838, 0.91], ["O", "2i", 0.3713, 0.275, 0.5943], ["O", "2i", 0.3798, 0.7946, 0.6413]], "relaxed_in": "r²SCAN+D4", "starting_structure": "a calculated one from the Open Quantum Materials Database"}, "values": {"lowest_optical_vibration_at_Γ_in_cm⁻¹": 54, "highest_vibration_at_Γ_without_the_longitudinal_shift_in_cm⁻¹": 703}, "notes_on_the_results": {"notes": ["Optical vibrations at Γ in cm⁻¹, each with the element that has the largest share of its kinetic energy: 54 (52% O), 60 (54% Ba), 69 (50% Ba), 75 (61% Ba), 82 (66% Ba), 92 (78% Ba), 95 (86% Ba), 105 (75% Ba), 107 (61% Ba), 113 (64% Ba), 116 (44% Ba), 120 (84% Ba), 124 (79% Ba), 132 (55% Ba), 142 (58% O), 142 (33% Ba), 144 (43% Ba), 149 (52% O), 150 (45% Cu), 158 (54% Cu), 180 (89% O), 193 (57% Te), 200 (75% O), 209 (50% O), 226 (88% O), 243 (66% Cu), 247 (85% O), 257 (77% O), 261 (65% Cu), 270 (51% O), 281 (85% O), 318 (95% O), 334 (64% O), 347 (70% O), 350 (79% O), 356 (52% O), 360 (99% O), 373 (100% O), 388 (71% O), 392 (76% O), 392 (99% O), 394 (100% O), 405 (99% O), 449 (86% O), 479 (95% O), 561 (98% O), 572 (100% O), 580 (100% O), 590 (86% O), 593 (100% O), 613 (89% O), 617 (92% O), 626 (88% O), 649 (92% O), 675 (100% O), 703 (87% O), 703 (99% O). In a polar crystal these are the transverse frequencies.", "Each element's frequency in cm⁻¹, if one of its atoms moved in every primitive cell, all in step, with the other atoms held, as a root mean square over sites and directions: Ba 106, Cu 220, Te 306 and O 430. The root mean square of all the frequencies at Γ, with the three acoustic ones as zero, is 357 cm⁻¹."]}, "run_times": {"this_calculation": ["Our DFT code, r²SCAN+D4 finite-difference Γ-point phonons with their ground state (40 atoms, 48 k-points, spin-polarised): 3.4 h on 16 vCPUs (AMD EPYC)."]}}